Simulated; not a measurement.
{"title": "F₂ breaking the Ge–Ge back bond of (*Ge)₂(*GeH)GeF, on Ge(100)-(2×1), with one H on each dimer atom", "sort": "cleavage of a back bond", "process": "chemical etching, by neutral molecules or atoms in a vacuum, with no ions, light or solvent", "equation": "(*Ge)₂(*GeH)GeF + F₂(g) → (*Ge)(*GeH)GeF₂ + *GeF", "notation": "A star marks an atom that is bound to the rest of the solid, a dot a dangling bond, and (g) one molecule or atom in the gas.", "surface": "Ge(100)-(2×1), with one H on each dimer atom. On the reacting Ge atom, F took the place of H.", "molecules": ["F₂, fluorine"], "series": [{"series": "A molecule breaks one of a surface atom's bonds (the proton's relay: none; the surface: Ge(100)-(2×1), with one H on each dimer atom; the site: 1; the bond: to *Ge (a back bond); the atom's end groups: F; the atom's bonds to the solid: 3)", "what_changes": "the etchant", "here": "F₂"}, {"series": "A molecule breaks one of a surface atom's bonds (the etchant: F₂; the proton's relay: none; the surface: Ge(100)-(2×1), with one H on each dimer atom; the site: 1; the atom's end groups: F; the atom's bonds to the solid: 3; the kind of bond: one to the solid)", "what_changes": "the bond", "here": "to *Ge (a back bond)"}, {"series": "A molecule breaks one of a surface atom's bonds (the etchant: F₂; the proton's relay: none; the surface: Ge(100)-(2×1), with one H on each dimer atom; the site: 1; the bond: to *Ge (a back bond); the atom's bonds to the solid: 3)", "what_changes": "the atom's end groups", "here": "F"}, {"series": "A molecule breaks one of a surface atom's bonds (the etchant: F₂; the proton's relay: none; the atom's end groups: F; the atom's bonds to the solid: 3; the kind of bond: one to the solid)", "what_changes": "the surface and its site, and where an atom has unlike bonds the one that breaks", "here": "Ge(100)-(2×1), with one H on each dimer atom; site 1; (*Ge)₂(*GeH)GeF; bond to *Ge (a back bond)"}, {"series": "A molecule breaks one of a surface atom's bonds (the etchant: F₂; the proton's relay: none; the surface: Ge(100)-(2×1), with one H on each dimer atom; the site: 1; the atom's end groups at first: F; the kind of bond: one to the solid; the earlier steps' gas: HF)", "what_changes": "the number of earlier steps on that atom, and where an atom has unlike bonds the one that breaks", "here": "0, (*Ge)₂(*GeH)GeF, bond to *Ge (a back bond)"}, {"series": "A molecule breaks one of a surface atom's bonds (the etchant: X₂; the proton's relay: none; the surface: Ge(100)-(2×1), with one H on each dimer atom; the site: 1; the bond: to *Ge (a back bond); the atom's end groups: X; the atom's bonds to the solid: 3)", "what_changes": "the halogen X", "here": "F"}], "method": {"slab": "The slab was cut from the bulk crystal, with 7 atomic layers and an H-capped back. The lowest 2 layers and their H are held. For this record DFT relaxed all but the 32 held atoms of the slab's 80 (Ge₅₆H₂₃F), in a periodic cell of 11.31 by 11.31 Å at 90° (1.28 nm²) that is 25 Å high. The cell's sides and the held atoms' places were set beforehand, with our DFT code, another plane-wave PAW code.", "dft": "Plane-wave PAW DFT in VASP 6.6.1, with a cutoff of 500 eV, a 2×2 mesh of k-points shifted from Γ by 0.5 and 0.5 of a step, Gaussian smearing of 0.01 eV and a dipole correction. Each gas is one molecule in a box, at the same cutoff. The PAW datasets are VASP's F_GW_new, Ge_GW, Ge_d and H_GW, whose projectors are applied in real space on slabs. Of an element's two, the one with the d shell as valence is for its atoms in the bonds that the search named, those that leave, those bound to N, O or F before the step, and a gas's. Structures were converged on r²SCAN+rVV10's own forces, to 0.03 eV/Å unless a doubt says otherwise, by our optimiser, in which a learned potential only chooses the next point. Each energy is then a single point from a fresh start, with its total moment held at a whole number. Where a closed shell on a slab had orbitals that polarise easily, or a narrow gap, a start with opposed moments was tried too, and a triplet if that won, if the gap was narrow or, in r²SCAN+rVV10, if one atom had filled and empty levels close together. A molecule with a small gap was tried at other total moments. Other methods began from r²SCAN+rVV10's moments, and on a slab kept an open shell's total. The lowest state is given, and that search can miss a lower one. The values in HSE06-D3(BJ), rev-vdW-DF2 and RPBE are such single points on r²SCAN+rVV10's structures, and not those methods' own minima or saddles. RPBE has no dispersion term, so can put a state that dispersion binds, as it does a large adsorbed molecule, far too high. Short launches in RPBE start each run, seed its spins, and print the charges of r²SCAN+rVV10's orbitals, which they then hold still. Their energies and forces, of which VASP can warn, aren't used. HSE06's exact exchange is on VASP's coarser grid (PRECFOCK = Fast), which by an estimate puts about 1% of such cases off by 0.02 to 0.05 eV, or over 10% of a small value.", "search": "Paths were searched with the potential PET-MAD (PET-MAD-S 1.6, learned from r²SCAN without spin), with D3(BJ) added. From 2 choices of reacting atoms it relaxed 80 poses with the bonds half made, tried to climb from 16 of them to saddles, and drove the bonds from 26 other starts, and found 0 paths. A path, or another reaction altogether, may exist. Beside those counts, a second search from 40 new starts, with another learned potential, offered DFT no further path. Paths that begin after some other reaction were refused. That was so for 16 of the first search's tries, so another reaction may come first. Products with no other broken bond were also sought from every side of the bond. In a further try DFT led the etchant to the bond along 2 open lines, which PET-MAD had helped to choose. On a line, one of the etchant's atoms was held near points 0.2 Å apart while the rest relaxed roughly, and was then let go. Saddles were sought freely from the humps of any line that ended as asked. Of 2 starts, none gave the step's new bonds with no other change, and 2 took the etchant to another atom or bond.", "zero_point_terms": "They are harmonic, from the vibrations of 12 atoms at and around the reacting bonds, with all the others held. DFT's are from central differences of 0.03 Å, which soften the turning of an X–H, so that a free H₂'s or HF's reads up to about 200i cm⁻¹. "}, "known_errors": ["Where 17 saddles from the same search were set against experiments, mostly for small molecules on silicon and metals, r²SCAN+rVV10's energy from the gas was off by 0.38 eV on average (70% of their mean size), and too low in 16. Against seven measured activation energies of eliminations from silanes, halodisilanes and germanes in the gas, r²SCAN+rVV10 with zero-point terms was off by 0.18 eV on average (8%), and missed our mark on the changes between like reactions (0.28 eV off, or about 100% of their mean size). On those molecules ωB97M-V (7%) and CCSD(T) (5%) met our marks. The highest step of one atom's removal didn't predict the measured activation energies of eight whole etches of Si and SiO₂, and missed our mark. Three of those, all by halogens or their atoms, had a stage for which no path to a stable product was found, and the other five were off by 0.8 eV on average (about 80%). These checks, and any counts of repeated searches, are from calculations in our DFT code, another code. The quickest 26 of 28 steps that were searched afresh in both codes had the same sort of outcome, though in one a search found only a part of the path. Their r²SCAN+rVV10 barriers and other energies differed by a mean 0.018 eV (under 2%), and by at most 0.05 eV but for two reaction energies (0.13 and 0.28 eV), whose searches probably found different products. The other 2 weren't compared.", "In a random 44 steps with a whole barrier, a harder search from another seed moved that by a mean 0.04 eV (3%), and lowered no highest saddle by over 0.05 eV, but in two it found only a barrier 0.3 or 0.5 eV (5 or 48%) higher. Of eight with a partial or stray path, it lowered one by 1.05 eV (75% of those barriers' mean). Of 11 with no barrier, it gave a saddle in one. ", "Energies are electronic ones, extrapolated to no smearing, with no zero-point, thermal or entropy terms and no spin–orbit coupling. They hold for this slab and coverage, and the slab's size wasn't varied for this case."], "doubts": ["In this step both of the molecule's halves form new bonds. A step in which one atom is taken and the rest escapes as a radical wasn't searched, and may be easier."], "reacting_bonds": {"mechanism_searched": "The reacting Ge atom gains F, and the Ge atom from which it parts gains F.", "where_the_product's_search_began": "directly", "bonds_to_form": ["Ge49–F81", "Ge42–F82"], "bonds_to_break": ["F81–F82", "Ge49–Ge42"]}, "outcome": "No path for this step was found, so the barrier is unknown. The search ended thus: “The search with the potential found no path.” The product is the lowest that a separate search with the potential found, relaxed by DFT.", "values": [{"quantity": "barrier", "definition": "No path was found.", "eV": null}, {"quantity": "reaction energy", "definition": "The energy of the surface after the step less that of the reactants apart. It's negative where the step releases energy.", "eV": {"r²SCAN+rVV10": -5.99, "HSE06-D3(BJ)": -5.69, "rev-vdW-DF2": -5.66, "RPBE": -5.1}, "agreement": "The slab's 3 methods with dispersion agree on the sign, and span 0.33 eV, or 6% of r²SCAN+rVV10's value. RPBE, without dispersion, has the same sign as r²SCAN+rVV10.", "zero_point_term_to_add_eV": {"r²SCAN+rVV10": 0.05}}], "states": {"about": "All of these are r²SCAN+rVV10's, unless a key names another method. An atom's number is its place in the cell, and a bonded neighbour is any atom within about 1.3 times the sum of the covalent radii, which at a saddle can be a mere contact. Energies count from the surface before the step, with any arriving gas far away. Stiff vibrations are the harmonic ones above 1300 cm⁻¹, of the atoms around the reacting bonds alone. A slab's gap and edges are those of the whole thin slab at its k-points, surface states and underside included, so they aren't the material's own. Those points omit Γ, so they can overstate even the slab's gap, and serve only to compare states. Where a molecule has no bound empty level, its LUMO is a state of its box. The dipole is the whole cell's, and is positive where its positive end is on top. Bader's charges are left out where their basins were doubtful, and on a slab with covalent bonds between like atoms, where their signs can mislead. Hirshfeld's are on another scale, and are usually several times smaller. ", "in_order": [{"state": "the surface before the step", "is": "a minimum", "lengths_Å": {"Ge49–Ge42": 2.45}, "stiff_vibrations_per_cm": [2088, 2091], "bonded_neighbours_Å": {"Ge42": "Ge50 2.45, Ge49 2.45, Ge37 2.45, Ge34 2.48", "Ge49": "F80 1.77, Ge41 2.45, Ge42 2.45, Ge52 2.51"}, "hirshfeld_charges_e": {"Ge42": -0.01, "Ge49": 0.18}, "gap_eV": {"r²SCAN+rVV10": 1.39, "HSE06-D3(BJ)": 1.75}, "band_edges_from_the_vacuum_eV": {"r²SCAN+rVV10": {"highest_filled": -5.22, "lowest_empty": -3.83}, "HSE06-D3(BJ)": {"highest_filled": -5.41, "lowest_empty": -3.66}}, "dipole_e_Å": -0.24}, {"state": "the arriving gas", "is": "a molecule of F₂", "lengths_Å": {"F81–F82": 1.4}, "bonded_neighbours_Å": {"F81": "F82 1.40", "F82": "F81 1.40"}, "hirshfeld_charges_e": {"F81": 0.0, "F82": 0.0}, "homo_lumo_gap_eV": {"r²SCAN+rVV10": 4.66, "HSE06-D3(BJ)": 7.13}}, {"state": "the surface after the step", "is": "a minimum", "energy_eV": -5.99, "lengths_Å": {"Ge49–F81": 1.74, "Ge42–F82": 1.81, "F81–F82": 2.57, "Ge49–Ge42": 3.85}, "stiff_vibrations_per_cm": [2090, 2110], "bonded_neighbours_Å": {"Ge42": "F82 1.81, Ge50 2.43, Ge34 2.44, Ge37 2.44", "Ge49": "F81 1.74, F80 1.79, F82 2.34, Ge52 2.48, Ge41 2.50", "F81": "Ge49 1.74", "F82": "Ge42 1.81, Ge49 2.34"}, "hirshfeld_charges_e": {"Ge42": 0.16, "Ge49": 0.34, "F81": -0.25, "F82": -0.2}, "gap_eV": {"r²SCAN+rVV10": 1.43, "HSE06-D3(BJ)": 1.8}, "band_edges_from_the_vacuum_eV": {"r²SCAN+rVV10": {"highest_filled": -5.59, "lowest_empty": -4.16}, "HSE06-D3(BJ)": {"highest_filled": -5.8, "lowest_empty": -4.0}}, "dipole_e_Å": -0.47, "other_bonds_since_the_reactants": "Ge49–F82 formed"}]}, "structures": {"about": "Positions in Å of the reacting groups and the atoms that hold them, with the vacuum along +z. The minima and saddles are r²SCAN+rVV10's. The slab is periodic in its plane, so two bonded atoms may be printed a cell apart.", "the surface before the step": "Ge34 5.65 8.49 12.72; Ge37 8.48 5.66 12.47; Ge41 4.29 4.15 14.02; Ge42 7.16 7.02 14.02; Ge49 6.21 5.11 15.22; Ge50 9.03 7.95 15.30; Ge52 7.98 3.34 15.29; F80 5.77 5.54 16.87", "the surface after the step": "Ge34 5.63 8.60 12.61; Ge37 8.46 5.62 12.46; Ge41 4.26 4.07 14.18; Ge42 7.26 7.25 13.82; Ge49 6.00 4.31 15.96; Ge50 9.04 7.99 15.31; Ge52 8.13 3.17 15.38; F80 5.50 2.95 17.01; F81 6.03 5.49 17.25; F82 6.05 6.36 14.84"}, "run_times": ["r²SCAN+rVV10 relaxation in VASP, with the learned potential PET-MAD choosing the steps (80 atoms): 592 s on 16 vCPUs (AMD EPYC).", "r²SCAN+rVV10 single point in VASP, after a rough start in RPBE, 7 runs (80 to 82 atoms): 241 to 5,500 s each on 32 vCPUs (AMD EPYC, Intel Xeon).", "search for the step's paths with the learned potential PET-MAD and D3(BJ), 2 runs (82 atoms): 502 to 4,008 s each on 16 vCPUs (AMD EPYC, Intel Xeon).", "starts for a second search with the learned potential PET-MAD and D3(BJ), 2 runs (82 atoms): 217 to 386 s each on 8 vCPUs (AMD EPYC).", "searches for saddles and their ends with a learned potential, and not DFT, 2 runs (82 atoms): 80 to 166 s each on one shared H100.", "search for the lowest product with the learned potential PET-MAD and D3(BJ) (82 atoms): 240 s on 16 vCPUs (AMD EPYC).", "r²SCAN+rVV10 relaxation in VASP, with the learned potential PET-MAD choosing the steps, 4 runs (80 to 82 atoms): 523 to 657 s each on 32 vCPUs (AMD EPYC).", "r²SCAN+rVV10 relaxation of a molecule in VASP, with the learned potential PET-MAD choosing the steps (2 atoms): 123 s on 8 vCPUs (AMD EPYC).", "r²SCAN+rVV10 single point of a molecule in VASP, after a rough start in RPBE (2 atoms): 95 s on 8 vCPUs (AMD EPYC).", "rev-vdW-DF2 single point of a molecule in VASP, after a rough start in RPBE (2 atoms): 82 s on 8 vCPUs (AMD EPYC).", "RPBE single point of a molecule in VASP, after a rough start in RPBE (2 atoms): 48 s on 8 vCPUs (AMD EPYC).", "HSE06-D3(BJ) single point of a molecule in VASP, after a rough start in RPBE (2 atoms): 30 s on 8 vCPUs (AMD EPYC).", "rev-vdW-DF2 single point in VASP, after a rough start in RPBE, 3 runs (80 to 82 atoms): 230 to 305 s each on 16 vCPUs (AMD EPYC).", "RPBE single point in VASP, after a rough start in RPBE, 3 runs (80 to 82 atoms): 171 to 283 s each on 16 vCPUs (AMD EPYC, Intel Xeon).", "HSE06-D3(BJ) single point in VASP, after a rough start in RPBE, 3 runs (80 to 82 atoms): 583 to 891 s each on 32 vCPUs (AMD EPYC, Intel Xeon).", "r²SCAN+rVV10 force constants by finite differences in VASP, 3 runs (80 to 82 atoms): 6,019 to 8,077 s each on 32 vCPUs (AMD EPYC, Intel Xeon).", "r²SCAN+rVV10 force constants by finite differences in VASP (2 atoms): 323 s on 8 vCPUs (AMD EPYC).", "r²SCAN+rVV10 search for saddles and their ends in VASP, with the learned potential PET-MAD choosing the steps (82 atoms): 8,271 s on 32 vCPUs (AMD EPYC).", "search for open lines to the bond with the learned potential PET-MAD and D3(BJ) (82 atoms): 514 s on 16 vCPUs (AMD EPYC).", "r²SCAN+rVV10 search for a direct attack in VASP, with the learned potential PET-MAD choosing the steps, 2 runs (82 atoms): 5,075 to 8,848 s each on 32 vCPUs (AMD EPYC).", "search for an intact product with the learned potential PET-MAD and D3(BJ) (82 atoms): 209 s on 16 vCPUs (Intel Xeon)."]}